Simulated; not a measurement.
{"formula": "Ba2Mg6Zn", "space_group": "C2/m", "property": "Bader charges", "method": {"name": "r²SCAN, with Bader's analysis of the density", "program": "our DFT code", "known_error": "In our tests on over 100 crystals, our DFT code's and VASP's mean charges of an element differed by 0.01 e in the median, and by about 0.3 e at most, in perchlorates, where our DFT code's match a calculation with all the electrons."}, "notes": ["Sites are numbered by element in the order of the structure's list, and are given only where an element's atoms differ by 0.05 e or more.", "A Bader charge is not an oxidation state: in a salt it's usually smaller, and in an alloy it also counts how the atoms share the space.", "Our own script averages the atoms' charges, and gives any maximum of the density on a bond between two like atoms of a non-metal or metalloid to those atoms.", "Electrons between the atoms, as in an electride, count as an atom's unless the density has a maximum there."], "structure": {"cell": {"a": 10.501, "b": 6.884, "c": 7.401, "beta": 96.03}, "sites": [["Ba", "4i", 0.3387, 0, 0.1082], ["Mg", "4i", 0.1212, 0, 0.6872], ["Mg", "8j", 0.117, 0.2737, 0.3706], ["Zn", "2a", 0, 0, 0]], "relaxed_in": "r²SCAN", "starting_structure": "a calculated one from the Alexandria database"}, "values": {"mean_charges_e": {"Ba": 1.01, "Mg": -0.04, "Zn": -1.78}, "charges_of_unlike_sites_e": {"Mg1": 0.44, "Mg2": -0.28}, "mean_basin_volumes_Å3": {"Ba": 32.6, "Mg": 26.3, "Zn": 42.8}}, "ground_state": {"method": "r²SCAN", "program": "our DFT code", "energy_above_hull_meV_per_atom": 86, "magnetic_order": "none"}, "run_times": {"this_property": ["Our DFT code, r²SCAN single point with Bader charges (9 atoms, 384 k-points): 16 s on 16 vCPUs (AMD EPYC)."]}}